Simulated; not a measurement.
{"material": "HfSSe on WS₂", "family": "stacked monolayers of transition-metal dichalcogenides", "design": {"first": "WS2", "second": "HfSSe"}, "what": "The band offsets of one monolayer on another. The barrier for an electron is the second sheet's conduction edge less the first's, and for a hole the first's valence edge less the second's. Where a sheet's two faces are of different elements, the one named last faces the other sheet. A polar sheet's free structure may be given either way up. No sheet's stability was tested. Structures are Cartesian, in Å.", "method": "Each free sheet is relaxed in r²SCAN+rVV10 within its structure type, after a rough relaxation in PBEsol. Its band edges against the vacuum are HSE06's, with r²SCAN's shift by spin–orbit coupling. A slightly strained common cell, relaxed in r²SCAN+rVV10, adds the dipole that joining makes. It stands for a twisted or incommensurate stack, on which the spacing and binding depend. The sheets' mixing of states and screening of each other are left out, as are excitons, and an alloy is one ordered cell. All is in VASP, without spin polarisation.", "check_against_measurements": {"summary": "Five measured barriers for electrons, all between dichalcogenides of Mo, W or Pt, were missed by 0.07 eV on average, and the difference between two that share a sheet by 0.13 eV, against 0.29 for predicting no change. Three are differences of excitons' energies that neglect their binding, so are probably too small (Baranowski 2017, Catanzaro 2023, Zhao 2024), one is converted from a valence offset (Li 2021, with Goryca 2019's gaps), and the only one from tunnelling spectra was missed by 0.26 eV (Zhang 2025). No polar sheet, no sheet of Zr, Hf or Pd, and no gap or binding energy was checked.", "properties": {"barrier for electrons": {"bar": "missed, with only five measured junctions and four independent changes, where it asks for six of each (their error in a change was 0.13 eV, against 0.29 for predicting none)", "least_change_taken_as_resolved": "0.3 eV"}}, "failed": {"barrier for holes": "an error in a change of 1.12 eV, against a bar of 0.35 and 1.07 for predicting no change, mostly through three doubtful measurements among nine"}}, "first": {"name": "WS2", "formula": "WS2", "structure_type": "trigonal prisms, like MoS₂", "edges_against_the_facing_vacuum_eV": {"r2SCAN": {"valence": -5.894, "conduction": -3.929}, "HSE06": {"valence": -6.093, "conduction": -3.777}, "HSE06_with_spin_orbit_shift": {"valence": -5.878, "conduction": -3.834}}, "edges_in_this_cell's_zone": ["K", "K"], "gap_eV": 2.044, "least_direct_gap_eV": 2.044, "vacuum_rise_from_far_to_facing_side_eV": -0.0, "before_relaxing": {"symbols": ["S", "W", "S"], "cell": [[3.1702, 0.0, 0.0], [-1.5851, 2.745474, 0.0], [0.0, 0.0, 17.166287]], "positions": [[0.0, 1.830316, 7.0], [0.0, 0.0, 8.583144], [0.0, 1.830316, 10.166287]]}, "relaxed": {"symbols": ["S", "W", "S"], "cell": [[3.173337, 0.0, 0.0], [-1.586668, 2.74819, 0.0], [0.0, 0.0, 17.126216]], "positions": [[-0.0, 1.832127, 7.0], [-0.0, 0.0, 8.563108], [-0.0, 1.832127, 10.126216]]}}, "second": {"name": "HfSSe", "formula": "HfSeS", "structure_type": "octahedra, like CdI₂", "edges_against_the_facing_vacuum_eV": {"r2SCAN": {"valence": -6.143, "conduction": -4.984}, "HSE06": {"valence": -6.394, "conduction": -4.838}, "HSE06_with_spin_orbit_shift": {"valence": -6.246, "conduction": -4.835}}, "edges_in_this_cell's_zone": ["Γ", "M"], "gap_eV": 1.411, "least_direct_gap_eV": 2.289, "vacuum_rise_from_far_to_facing_side_eV": 0.069, "before_relaxing": {"symbols": ["S", "Hf", "Se"], "cell": [[3.6465, 0.0, 0.0], [-1.82325, 3.157962, 0.0], [0.0, 0.0, 17.129279]], "positions": [[-0.0, 2.105308, 7.0], [0.0, 0.0, 8.438812], [1.82325, 1.052654, 10.129279]]}, "relaxed": {"symbols": ["S", "Hf", "Se"], "cell": [[3.689182, 0.0, 0.0], [-1.844591, 3.194925, 0.0], [0.0, 0.0, 16.992775]], "positions": [[-0.0, 2.12995, 7.0], [-0.0, 0.0, 8.385896], [1.844591, 1.064975, 9.992775]]}}, "alignment": "type II, with electrons in HfSSe and holes in WS₂, 1.07 eV apart", "barriers_from_first_into_second_eV": {"electron": -0.973, "hole": 0.34}, "stack": {"principal_strains": [[0.0034, 0.0034], [-0.0034, -0.0034]], "spacing_A": 3.427, "rigid_binding_meV_per_A2": 15.82, "rise_of_second_sheet_by_the_dipole_eV": 0.028, "before_relaxing": {"symbols": ["S", "W", "S", "S", "W", "S", "S", "W", "S", "S", "W", "S", "S", "Hf", "Se", "S", "Hf", "Se", "S", "Hf", "Se"], "cell": [[6.368299, 0.0, 0.0], [-3.184149, 5.515108, 0.0], [0.0, 0.0, 23.457991]], "positions": [[-0.0, 1.83837, 7.0], [0.0, 0.0, 8.563108], [-0.0, 1.83837, 10.126216], [-1.592074, 4.595924, 7.0], [-1.592074, 2.757554, 8.563108], [-1.592074, 4.595924, 10.126216], [3.184149, 1.83837, 7.0], [3.184149, 0.0, 8.563108], [3.184149, 1.83837, 10.126216], [1.592075, 4.595924, 7.0], [1.592075, 2.757554, 8.563108], [1.592075, 4.595924, 10.126216], [1.371383, 2.008369, 16.457991], [0.31, 3.846739, 15.072095], [-0.751383, 2.008369, 13.465216], [4.555533, 0.17, 16.457991], [3.49415, 2.008369, 15.072095], [2.432766, 0.17, 13.465216], [-1.812766, 3.846739, 16.457991], [0.31, 0.17, 15.072095], [2.432767, 3.846739, 13.465216]]}, "relaxed": {"symbols": ["S", "W", "S", "S", "W", "S", "S", "W", "S", "S", "W", "S", "S", "Hf", "Se", "S", "Hf", "Se", "S", "Hf", "Se"], "cell": [[6.368299, 0.0, 0.0], [-3.184149, 5.515108, 0.0], [0.0, 0.0, 23.545861]], "positions": [[0.000257, 1.83825, 7.0], [2.7e-05, -0.000547, 8.558834], [0.003713, 1.837711, 10.113633], [-1.592176, 4.595724, 7.000637], [-1.591879, 2.757018, 8.559082], [-1.593011, 4.59369, 10.119534], [3.184229, 1.838397, 7.000754], [3.183226, 0.000366, 8.559259], [3.184828, 1.838622, 10.121187], [1.592041, 4.596021, 7.000377], [1.593019, 2.758078, 8.558815], [1.589101, 4.598553, 10.117266], [1.370639, 2.008508, 16.545308], [0.309812, 3.846694, 15.154417], [-0.754216, 2.009156, 13.547547], [4.554763, 0.169587, 16.545493], [3.49453, 2.008446, 15.156225], [2.434105, 0.170798, 13.542918], [-1.813084, 3.847633, 16.545861], [0.310062, 0.169884, 15.153723], [2.434915, 3.845023, 13.544509]]}}, "run_times": ["r²SCAN+rVV10 relaxation of a free sheet in VASP, on 10×10 k-points (3 atoms): 177 s on 16 vCPUs (AMD EPYC).", "r²SCAN and HSE06 bands of a free sheet in VASP, on 18×18 k-points (3 atoms): 328 s on 16 vCPUs (AMD EPYC).", "r²SCAN bands of a free sheet with spin–orbit coupling in VASP, on 36×36 k-points (3 atoms): 400 s on 16 vCPUs (AMD EPYC).", "r²SCAN+rVV10 relaxation of a free sheet in VASP, on 9×9 k-points (3 atoms): 1,118 s on 16 vCPUs (AMD EPYC).", "r²SCAN and HSE06 bands of a free sheet in VASP, on 12×12 k-points (3 atoms): 145 s on 16 vCPUs (Intel Xeon).", "r²SCAN bands of a free sheet with spin–orbit coupling in VASP, on 24×24 k-points (3 atoms): 318 s on 16 vCPUs (Intel Xeon).", "r²SCAN+rVV10 search for the stack's spacing in VASP, on 4×4 k-points (21 atoms): 384 s on 16 vCPUs (AMD EPYC).", "r²SCAN+rVV10 relaxation of the stack in VASP, on 4×4 k-points (21 atoms): 451 s on 16 vCPUs (Intel Xeon).", "r²SCAN+rVV10 energy and dipole of the stack in VASP, on 4×4 k-points (21 atoms): 435 s on 16 vCPUs (AMD EPYC).", "r²SCAN+rVV10 energy and dipole of the stack's lower sheet in VASP, on 4×4 k-points (12 atoms): 183 s on 16 vCPUs (Intel Xeon).", "r²SCAN+rVV10 energy and dipole of the stack's upper sheet in VASP, on 4×4 k-points (9 atoms): 227 s on 16 vCPUs (Intel Xeon)."]}